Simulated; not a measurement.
{"formula": "ScHfFeRu", "space_group": "F-43m", "property": "magnetic ground state among collinear orders", "method": {"name": "r²SCAN", "program": "dft", "known_error": "On metals of V to Ni other than oxides and halides in our tests, it told rightly whether a magnet has a net moment or is an antiferromagnet in 82 of 96, made strong magnets' net moments 14% too large on average, and gave moments to 13 of 22 that have no magnetic order. Its competing phases and elements may have used any of our builds. Put on one zero, their energies agreed within 0.13 meV per atom in nine of ten, but about one magnetic run in fifty ended in another state."}, "notes": ["The moments are spins alone, and a site's is that within a sphere whose radius is about 0.4 of its atom's shortest bond.", "The values with spin–orbit coupling rest on a further run, with no atom moved and the spins started along c. All the others leave it out.", "r²SCAN puts the magnetic metals Cr, Fe and Co too low in energy beside many of their compounds, so one that has been made can seem unstable, most of all where that element is among its competing phases.", "Plain r²SCAN's moments in the antiferromagnetic metals that we tested were about right where the measured ones are large, but 1 to 2 μB too high where those are about 2 μB or less. Plain r²SCAN also gives moments, small or large, to many metals that have no magnetic order."], "caution": "Some of these results are doubtful; see the notes after them.", "values": {"magnetic_order": "antiferromagnetic", "kind_of_order_is_decided_in_this_method": true, "net_moment_μB_per_formula_unit": 0.0, "site_moments_μB": {"Sc": [0.06, -0.06], "Hf": [0.06, -0.06], "Fe": [1.04, -1.04]}, "with_spin_orbit": {"sizes_of_spin_moments_μB": {"Fe": 1.08}}, "without_it_on_the_same_k_points": {"sizes_of_spin_moments_μB": {"Fe": 1.07}}}, "structure": {"cell": {"a": 6.348}, "sites": [["Sc", "4a", 0, 0, 0], ["Hf", "4b", 0.5, 0.5, 0.5], ["Fe", "4c", 0.25, 0.25, 0.25], ["Ru", "4d", 0.75, 0.75, 0.75]], "relaxed_in": "r²SCAN", "starting_structure": "a calculated one from the Alexandria database"}, "ground_state": {"method": "r²SCAN", "program": "dft", "energy_above_hull_meV_per_atom": 154}, "notes_on_the_results": {"notes": ["Spins are opposed in half of the Fe–Fe pairs at 4.49 Å and in all at 6.35 Å. The spins form alternating (111) layers, 3.7 Å apart.", "This is the lowest state found from six collinear starts. With the two compared states relaxed and with the full k-points, this state lies 36 meV per Fe below the state without moments.", "In its magnetic order, a distortion strains the crystal by up to 0.3%, which is averaged out in the structure that is given."]}}